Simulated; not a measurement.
{"formula": "Y2Rh5CuB2", "space_group": "P4/mbm", "property": "relaxed structure and formation energy", "method": {"name": "r²SCAN", "program": "dft", "known_error": "On alloys and other crystals with few anions or none in our tests, it missed measured formation enthalpies by 0.05 eV per atom and volumes by 1.5% on average. Its competing phases and elements may have used any of our builds. Put on one zero, their energies agreed within 0.13 meV per atom in nine of ten, but about one magnetic run in fifty ended in another state."}, "notes": ["A learned potential took the relaxation's first steps, and DFT finished it. No distortion of lower symmetry was looked for, except any that an order of spins or orbitals brings, so the crystal may be unstable against one.", "The hull is built from a list of measured and predicted phases of these elements, in the same method. Most of those were relaxed by a learned potential and then loosely by DFT, which in a few left the potential's cell as it was.", "In our tests the cohesive energies of 22 transition metals missed by 0.4 eV per atom on average, and a compound carries its elements' errors in proportion.", "The states at the Fermi level are averaged over about 0.1 eV.", "A label such as Rh1 counts that element's sites, in the structure's order.", "The formation energy is relative to hcp Y (ferromagnetic in r²SCAN, unlike the real metal; the moments lower that metal by about 40 meV per Y atom), fcc Rh, fcc Cu and α-rhombohedral B.", "Our list of phases has no other structure of this formula, so none was compared."], "values": {"formation_energy_eV_per_atom": -0.689, "energy_above_hull_meV_per_atom": 59, "cohesive_energy_eV_per_atom": 5.86, "band_gap_eV": 0.0, "states_at_fermi_level_per_eV_per_atom": 0.47, "unenhanced_sommerfeld_coefficient_mJ_per_K2_per_mol_of_atoms": 1.12, "density_g_per_cm3": 9.23, "volume_Å3_per_atom": 13.99, "magnetic_order": "none", "dimensions_of_bonding": 3, "is_polar": false, "nearest_neighbours_Å": {"Rh–B": 2.22, "Y–B": 2.65, "Rh–Cu": 2.68}, "neighbours": {"Y": "3 B (1 at 2.65 and 2 at 2.86 Å), 10 Rh (2 at 2.83, 4 at 2.89 and 4 at 2.97 Å) and 2 Y at 3.17 Å", "Rh1": "4 B at 2.29 Å, 4 Rh at 2.72 Å and 4 Y at 2.83 Å", "Rh2": "2 B at 2.22 Å (91° apart), 2 Cu at 2.68 Å, 4 Rh (1 at 2.72, 1 at 2.81 and 2 at 3.05 Å) and 4 Y (2 at 2.89 and 2 at 2.97 Å)", "Cu": "8 Rh at 2.68 Å [cube]", "B": "6 Rh (4 at 2.22 and 2 at 2.29 Å) and 3 Y (1 at 2.65 and 2 at 2.86 Å)"}, "shortest_distances_of_other_pairs_Å": {"Cu–Cu": 3.17, "Y–Cu": 3.46}, "lowest_mixture_of_other_formulas": [{"formula": "YRh3B", "space_group": "Pm-3m", "share_of_atoms": 0.8, "formation_energy_eV_per_atom": -0.828, "structure_is_from": "the Materials Project"}, {"formula": "YCu5", "space_group": "P6/mmm", "share_of_atoms": 0.12, "formation_energy_eV_per_atom": -0.194, "structure_is_from": "the Materials Project"}, {"formula": "YRhB2", "space_group": "Pnma", "share_of_atoms": 0.08, "formation_energy_eV_per_atom": -0.776, "structure_is_from": "our own calculations"}], "energy_above_that_mixture_meV_per_atom": 59}, "structure": {"cell": {"a": 9.393, "c": 3.17}, "sites": [["Y", "4g", 0.176, 0.676, 0], ["Rh", "2c", 0, 0.5, 0.5], ["Rh", "8j", 0.0697, 0.219, 0.5], ["Cu", "2a", 0, 0, 0], ["B", "4g", 0.3758, 0.8758, 0]], "relaxed_in": "r²SCAN", "before_relaxation": {"source": "a calculated one from the Alexandria database", "space_group": "P4/mbm", "cell": {"a": 9.476, "c": 3.202}, "sites": [["Y", "4g", 0.1761, 0.6761, 0], ["Rh", "2c", 0, 0.5, 0.5], ["Rh", "8j", 0.0697, 0.2193, 0.5], ["Cu", "2a", 0, 0, 0], ["B", "4g", 0.3753, 0.8753, 0]]}}, "notes_on_the_results": {"notes": ["No lower state came from starting with parallel spins."]}, "run_times": {"relaxation_and_ground_state": ["The learned potential PET-MAD, first guess at the structure, which DFT may not use (20 atoms): 14 s on 4 vCPUs (AMD EPYC).", "r²SCAN single point, 4 runs (20 atoms): from 28 s (112 k-points, light settings) to 56 s (112 k-points, spin-polarised, light settings) on 4 vCPUs (Intel Xeon), summing to 3.1 min.", "r²SCAN single point (20 atoms, 324 k-points): 27 s on 16 vCPUs (Intel Xeon).", "r²SCAN relaxation (20 atoms, 144 k-points, 5 steps): 20 s on 16 vCPUs (Intel Xeon).", "r²SCAN single point with band energies (20 atoms, 162 k-points, bands at 108 k-points): 38 s on 16 vCPUs (Intel Xeon).", "Together these used 36 vCPU-minutes."]}}